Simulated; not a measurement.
{"formula": "Sr5Bi2Sb2", "space_group": "Cmce", "property": "relaxed structure and formation energy", "method": {"name": "r²SCAN+rVV10", "program": "dft"}, "notes": ["A learned potential took the relaxation's first steps, and DFT finished it. No distortion of lower symmetry was looked for, except any that an order of spins or orbitals brings, so the crystal may be unstable against one.", "The hull is built from a list of measured and predicted phases of these elements, in the same method. Most of those were relaxed by a learned potential and then loosely by DFT, which in a few left the potential's cell as it was.", "Without spin–orbit coupling, which lowers free atoms of Tl, Pb, Bi and Po, the cohesive energy is too high.", "A label such as Sr1 counts that element's sites, in the structure's order.", "Our list of phases has no other structure of this formula, so none was compared.", "Without spin–orbit coupling, the gap in r²SCAN+rVV10 of a compound of Pb, Bi or Po can be far wider than the real one, as it is in PbTe and Bi₂Te₃."], "caution": "Some of these results are doubtful; see the notes after them.", "values": {"formation_energy_eV_per_atom": -1.169, "energy_above_hull_meV_per_atom": 8, "cohesive_energy_eV_per_atom": 3.44, "band_gap_eV": 0.07, "gap_is_direct": false, "least_direct_gap_eV": 0.5, "density_g_per_cm3": 5.61, "volume_Å3_per_atom": 36.13, "magnetic_order": "none", "formation_energy_with_spin_orbit_eV_per_atom": -1.159, "band_gap_with_spin_orbit_eV": 0.0, "states_at_fermi_level_with_spin_orbit_per_eV_per_atom": 0.16, "dimensions_of_bonding": 3, "is_polar": false, "nearest_neighbours_Å": {"Sb–Sb": 2.9, "Sr–Bi": 3.36}, "neighbours": {"Sr1": "2 Bi at 3.41 Å, 4 Sb at 3.48 Å and 8 Sr (4 at 4.06 and 4 at 4.10 Å)", "Sr2": "3 Bi (1 at 3.36, 1 at 3.38 and 1 at 3.40 Å), 3 Sb (1 at 3.53, 1 at 3.54 and 1 at 3.63 Å) and 4 Sr at 3.92 to 4.11 Å", "Bi": "7 Sr at 3.36 to 3.41 Å", "Sb": "1 Sb at 2.90 Å and 8 Sr at 3.48 to 3.63 Å"}, "lowest_mixture_of_other_formulas": [{"formula": "Sr5Sb4", "space_group": "Cmce", "share_of_atoms": 0.5, "formation_energy_eV_per_atom": -1.254, "structure_is_by_analogy": true}, {"formula": "Sr4Bi3", "space_group": "Pbam", "share_of_atoms": 0.333, "formation_energy_eV_per_atom": -1.121, "structure_is_by_analogy": true}, {"formula": "Sr11Bi10", "space_group": "I4/mmm", "share_of_atoms": 0.167, "formation_energy_eV_per_atom": -1.06, "structure_is_from": "the Materials Project"}], "energy_above_that_mixture_meV_per_atom": 8}, "structure": {"cell": {"a": 17.157, "b": 8.697, "c": 8.717}, "sites": [["Sr", "4a", 0, 0, 0], ["Sr", "16g", 0.1443, 0.1685, 0.3347], ["Bi", "8d", 0.199, 0, 0], ["Sb", "8f", 0, 0.1178, 0.6181]], "relaxed_in": "r²SCAN+rVV10", "before_relaxation": {"source": "a calculated one from the Alexandria database", "space_group": "Cmce", "cell": {"a": 17.319, "b": 8.783, "c": 8.79}, "sites": [["Sr", "4a", 0, 0, 0], ["Sr", "16g", 0.1432, 0.1686, 0.3339], ["Bi", "8d", 0.2001, 0, 0], ["Sb", "8f", 0, 0.119, 0.6191]]}}, "notes_on_the_results": {"notes": ["The values with spin–orbit coupling rest on a further run, with no atom moved. All the others leave it out. The states at the Fermi level that it has with the coupling are averaged over about 0.1 eV. The states at the Fermi level with the coupling are only rough, and may be far too few, since their tetrahedra aren't corrected for the bands' curvature. The states vary steeply with energy near the Fermi level, so their average can be far from the density at that level itself.", "With a gap as narrow as this crystal's, r²SCAN+rVV10 can put the wrong valley lowest, as it does in Ge.", "The formation energy is relative to fcc Sr (ferromagnetic in r²SCAN+rVV10, unlike the real metal; the moments lower that metal by about 8 meV per Sr atom), rhombohedral Bi and rhombohedral Sb.", "The Sr₄Bi₃ in the mixture lies 22 meV per atom below a measured form, which is in space group I-43d (COD 4344124).", "The relaxed crystal is itself among the listed phases, one from Alexandria.", "No moments survive from a start with parallel spins.", "The band gap is indirect, from the zone-boundary point k = (1, 0, 0) to a point near k = (0, 0, 0.46). The least direct gap lies at a point near k = (0, 0.26, 0.18). Here k is in the reciprocal axes of the conventional cell.", "With spin–orbit coupling it has no gap, as the valence and conduction bands overlap by at least 0.03 eV."], "on_the_method": {"known_error": "On compounds with a large volume per atom in our tests, it missed measured formation enthalpies by 0.06 eV per atom and volumes by 1.7% on average. Its competing phases and elements may have used any of our builds. Put on one zero, their energies agreed within 0.13 meV per atom in nine of ten, but about one magnetic run in fifty ended in another state."}}, "run_times": {"relaxation_and_ground_state": ["The learned potential PET-MAD, first guess at the structure, which DFT may not use (18 atoms): 39 s on 4 vCPUs (AMD EPYC).", "r²SCAN+rVV10 single point, 2 runs (18 atoms, 3×3×3 k-mesh, spin-polarised): 8 s (light settings) and 10 s on 16 vCPUs (AMD EPYC).", "r²SCAN+rVV10 single point, 2 runs (18 atoms, 3×3×3 k-mesh): 14 s (light settings) and 16 s on 4 vCPUs (AMD EPYC).", "r²SCAN+rVV10 relaxation, 2 runs (18 atoms): 14 s (72 k-points, 2 steps) and 20 s (36 k-points, 6 steps) on 16 vCPUs (AMD EPYC).", "r²SCAN+rVV10 single point with band energies, 4 runs (18 atoms, 36 k-points): from 12 s (bands at 12 k-points) to 23 s (bands at 64 k-points) on 16 vCPUs (AMD EPYC), summing to 70 s.", "r²SCAN+rVV10+SOC single point with band energies (18 atoms, 3×3×3 k-mesh, bands at 13 k-points): 30 s on 16 vCPUs (Intel Xeon).", "r²SCAN+rVV10+SOC single point with density of states (18 atoms, 36 k-points, 288-point k-mesh for the density of states): 8.3 min on 16 vCPUs (Intel Xeon).", "Together these used 3.0 vCPU-hours."]}}